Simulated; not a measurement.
{"formula": "YZrRuIr", "space_group": "P4mm", "property": "plasma frequency and Fermi velocity", "method": {"name": "r²SCAN", "program": "The DFT code and BoltzTraP2 26.3.1", "known_error": "In our tests on 28 metals, its plasma frequencies missed the measured ones by 13% in the median and were mostly too high, most of all in the magnets Fe and FeSn, at 1.7 and 2.6 times the measured."}, "notes": ["BoltzTraP2 interpolated the bands from 605 irreducible k-points. The sums over the Fermi surface are at 300 K, without spin–orbit coupling. The plasma frequency is Drude's, unscreened. All electrons are taken to have one mean free path λ, which isn't calculated. Correlations that make electrons heavier are left out."], "values": {"plasma_frequency_eV": 3.52, "rms_fermi_velocity_1e5_m_per_s": 5.9, "resistivity_times_mean_free_path_1e-16_ohm_m2": 25.7, "lowest_plasma_frequency_eV": 3.45, "highest_plasma_frequency_eV": 3.65, "resistivity_times_mean_free_path_along_best_axis_1e-16_ohm_m2": 24.9, "resistivity_times_mean_free_path_along_worst_axis_1e-16_ohm_m2": 26.1}, "structure": {"cell": {"a": 3.341, "c": 6.704}, "sites": [["Y", "1a", 0, 0, 0], ["Zr", "1a", 0, 0, 0.4963], ["Ru", "1b", 0.5, 0.5, 0.2709], ["Ir", "1b", 0.5, 0.5, 0.7292]], "relaxed_in": "r²SCAN", "starting_structure": "a calculated one from the Alexandria database"}, "ground_state": {"method": "r²SCAN", "program": "dft", "energy_above_hull_meV_per_atom": 41, "magnetic_order": "none"}, "notes_on_the_results": {"notes": ["The plasma frequency is 3.45 eV in the ab plane and 3.65 along c, with a root mean square of 3.52. On their own k-mesh, these sums have 0.25 states per eV and atom at the Fermi level.", "The resistivity times λ is 26.1 × 10⁻¹⁶ Ω m² in the ab plane and 24.9 along c, with a harmonic mean of 25.7."]}, "run_times": {"this_property": ["r²SCAN single point with band energies, 5 runs (4 atoms, 576 k-points): from 9 s (bands at 105 k-points) to 17 s (bands at 320 k-points) on 4 vCPUs (AMD EPYC), summing to 67 s.", "BoltzTraP2, band interpolation and Boltzmann transport, 3 runs (4 atoms, 5 bands): from 10 s (105 irreducible k-points) to 12 s (605 irreducible k-points) on 4 vCPUs (AMD EPYC), summing to 32 s.", "Together these used 6.6 vCPU-minutes."]}}